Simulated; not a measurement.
{"formula": "C16H12F3NO2", "space_group": "P-1", "property": "orbital make-up of the electronic states", "method": {"name": "r²SCAN+rVV10, with Löwdin's projections of the states", "program": "our DFT code", "known_error": "In our tests on 61 crystals, our DFT code and VASP agreed within 0.05 eV on a centre and 1 point on a share nine times in ten, but another choice of orbitals often changes a share by 10 to 60% of itself, and typically moves a centre by 0.1 eV, or by 0.3 for an early metal's d and 0.7 for a metal's p."}, "notes": ["Our DFT code projects the states on free atoms' orbitals, made orthogonal by Löwdin's method, and our own script averages over energy, so counts and shares are approximate.", "A shell's centre is the mean energy of the middle 80% of its filled states, over all its element's atoms, and its marks are the means around their 10% and 90% points. Its count includes its share of the bonds, so a formally empty shell has one too.", "What a shell has below the lowest energy that is counted, as in the 2s bands of N, O and F, is left out, so its count can be short.", "Energies are from the valence-band top, and states are counted down to −12 eV. A shell may have gaps between its marks, so its centre is a mean and needn't be a level. Weight in a distant band can pull a mark far out, and the centre too.", "The shares of the highest filled and the lowest empty state are means over any states that are degenerate with them. Those within 0.3 eV can differ, since a flatter band nearby can outweigh that state.", "The rest of the states lies in shells that aren't named, such as most elements' outer s, or in no orbital, as between the atoms."], "caution": "The crystal's structure or ground state is in some doubt; see the notes after the results.", "values": {"filled_shells": {"C 2p": {"electrons_per_atom": 2.7, "centre_eV": -4.94, "lower_mark_eV": -9.5, "upper_mark_eV": -1.3}, "H 1s": {"electrons_per_atom": 0.7, "centre_eV": -5.55, "lower_mark_eV": -9.5, "upper_mark_eV": -3.0}, "O 2p": {"electrons_per_atom": 4.3, "centre_eV": -4.24, "lower_mark_eV": -9.0, "upper_mark_eV": -1.9}, "N 2p": {"electrons_per_atom": 1.8, "centre_eV": -8.55, "lower_mark_eV": -9.2, "upper_mark_eV": -7.3}, "F 2p": {"electrons_per_atom": 5.1, "centre_eV": -6.42, "lower_mark_eV": -9.9, "upper_mark_eV": -4.6}}, "shares_within_0.3_eV_of_the_valence_band_top_percent": {"C 2p": 94, "H 1s": 4, "O 2p": 1, "the rest": 1}, "shares_within_0.3_eV_of_the_conduction_band_bottom_percent": {"O 2p": 41, "C 2p": 31, "N 2p": 25, "the rest": 3}, "shares_of_the_highest_filled_state_percent": {"C 2p": 94, "H 1s": 4, "O 2p": 1, "the rest": 1}, "shares_of_the_lowest_empty_state_percent": {"O 2p": 39, "C 2p": 32, "N 2p": 25, "H 1s": 1, "the rest": 3}}, "structure": {"cell": {"a": 8.062, "b": 9.347, "c": 10.364, "alpha": 76.48, "beta": 76.58, "gamma": 63.43}, "sites": [["C", "2i", 0.042, 0.2236, 0.4693], ["C", "2i", 0.0486, 0.159, 0.3591], ["C", "2i", 0.207, 0.31, 0.9911], ["C", "2i", 0.2078, 0.1099, 0.2614], ["C", "2i", 0.1992, 0.238, 0.4849], ["C", "2i", 0.1964, 0.3083, 0.6017], ["C", "2i", 0.2316, 0.1389, 0.0177], ["C", "2i", 0.2197, 0.8196, 0.0518], ["C", "2i", 0.2253, 0.0464, 0.1377], ["C", "2i", 0.2612, 0.875, 0.1497], ["C", "2i", 0.269, 0.6562, 0.0578], ["C", "2i", 0.3471, 0.7622, 0.2556], ["C", "2i", 0.3592, 0.5444, 0.1618], ["C", "2i", 0.3965, 0.5981, 0.2614], ["C", "2i", 0.3629, 0.1275, 0.2815], ["C", "2i", 0.3611, 0.1889, 0.3914], ["H", "2i", 0.0859, 0.7367, 0.4602], ["H", "2i", 0.1071, 0.3811, 0.9203], ["H", "2i", 0.1581, 0.3662, 0.0818], ["H", "2i", 0.1481, 0.9046, 0.9708], ["H", "2i", 0.2577, 0.0838, 0.9296], ["H", "2i", 0.2372, 0.6157, 0.9803], ["H", "2i", 0.3394, 0.3182, 0.9431], ["H", "2i", 0.3802, 0.8019, 0.3327], ["H", "2i", 0.3995, 0.4166, 0.1648], ["H", "2i", 0.4661, 0.5125, 0.3432], ["H", "2i", 0.4876, 0.0927, 0.2073], ["H", "2i", 0.4845, 0.201, 0.4026], ["O", "2i", 0.1217, 0.9237, 0.7354], ["O", "2i", 0.2687, 0.7705, 0.581], ["N", "2i", 0.1255, 0.8459, 0.6539], ["F", "2i", 0.0217, 0.3947, 0.6582], ["F", "2i", 0.2834, 0.1922, 0.6991], ["F", "2i", 0.2861, 0.4068, 0.5656]], "relaxed_in": "r²SCAN+rVV10", "starting_structure": "a measured one from the Crystallography Open Database"}, "ground_state": {"method": "r²SCAN+rVV10", "program": "our DFT code", "energy_above_hull_meV_per_atom": 362, "magnetic_order": "none"}, "notes_on_the_results": {"notes": ["The remaining notes are on the crystal's structure and ground state.", "Its volume ends 7% smaller than in the measured structure from which it began. The calculation leaves out thermal and zero-point expansion.", "In our tests on crystals of molecules, so narrow a gap in r²SCAN+rVV10 was typically 25 to 40% narrower than HSE06's, which may itself be too narrow."]}, "run_times": {"this_property": ["Our DFT code, r²SCAN+rVV10 single point with density of states (68 atoms, 36 k-points, 336-point k-mesh for the density of states): 3.3 min on 16 vCPUs (AMD EPYC)."]}}